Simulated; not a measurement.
{"material": "R-3m B₁₃C₂(01-15) on R32 Ni₃Se₂(10-11)", "family": "joints between two conductors", "design": {"substrate": "Ni3Se2", "film": "B13C2", "fit": 1}, "method": "One abrupt interface between two stoichiometric slabs in vacuum, at 0 K, with the film strained to the substrate. Indices are on the axes of each space group's standard setting. Each crystal was relaxed beforehand in r²SCAN+rVV10 in VASP. The learned potential PET-MAD ranked its faces and endings, and with D3 chose the arrangement, and but for magnetic metals and some other magnets set the film's thinning and inner displacements and each slab's far face, which DFT holds as they are. r²SCAN+rVV10 in our DFT code (PAW, 480 eV, dipole correction) relaxed up to 6 Å on each side of the interface, and the same atoms of each slab alone, for up to three pairs of endings. The values are those of the pair with the highest work of separation less the cost of its two cuts, which is the potential's less what the bare slabs gain in DFT.", "check_against_measurements": {"summary": "The works were compared with published values for 30 pairs. The 6 pairs of solid elements, whose values rest on estimated surface energies, were 0.27 J/m² off (root mean square), but the 24 of a metal on a carbide, nitride or boride, mostly measured as liquid drops and then raised by 28% (the median by which the solid metals' calculated surface energies exceed their liquids' measured surface tensions), were 1.3 J/m² too high on average, and their differences hardly beat predicting none (1.15 against 1.26 J/m²). The work functions of 41 faces, nearly all of elements, were 0.31 eV off, and 0.11 eV too low on average. Works between other compounds, and the distance, are unchecked. About a fifth of the library was added after this comparison: most of its magnets, ordered alloys and semimetals, every crystal of over 24 atoms, and those with Pr, Nd or a noble gas.", "properties": {"work of separation": {"bar": "missed, with an error in a change of 1.18 J/m², against a bar of 0.45 and 1.44 for predicting no change", "least_change_taken_as_resolved": "1.45 J/m²"}, "contact potential": {"bar": "missed, with an error in a change of 0.41 eV, against a bar of 0.30 and 0.82 for predicting no change", "least_change_taken_as_resolved": "0.45 eV"}}}, "warnings": ["Nothing tests how far the two crystals would react in time, or whether this interface could be grown. Other faces, endings or oxygen contents can give very different values."], "caution": "Some of these results are doubtful; see the notes after them.", "substrate": {"formula": "Ni3Se2", "space_group": "R32", "lattice_lengths_A": [5.96, 5.96, 7.173], "face": "(10-11)", "cells_in_the_ending": 1, "outer_planes_before_relaxing": "NiSe, Ni at 1.1 Å, NiSe at 2.1 Å", "on_the_relaxed_bare_face": "each element's outermost atom lies at a depth of 0.0 Å for Se and 0.3 Å for Ni", "bare_work_function_eV": 4.64}, "film": {"formula": "B13C2", "space_group": "R-3m", "lattice_lengths_A": [5.644, 5.644, 12.078], "face": "(01-15)", "cells_in_the_ending": 1, "outer_planes_before_relaxing": "B₂C, B₂C at 0.3 Å, B₃ at 0.9 Å, B₃ at 1.3 Å", "on_the_relaxed_bare_face": "each element's outermost atom lies at a depth of 0.0 Å for C and 0.2 Å for B", "note": "The lattice lengths are the unstrained crystal's, and the bare levels the strained film's.", "bare_work_function_eV": 5.4}, "fit": "1 cell of B₁₃C₂(01-15) on 3 of Ni₃Se₂(10-11), with [2-1-10] along [10-1-2], in 52.7 Å² and 120 atoms; the film is strained by +4.4% and −1.6% in the plane and −0.4% along its normal", "values": {"work_of_separation_J_per_m2": 1.83, "shortest_distance_across_A": 1.98, "contact_potential_eV": 0.76}, "standard_errors": {"work_of_separation_J_per_m2": 0.06, "contact_potential_eV": 0.3, "shortest_distance_across_A": 0.02}, "definitions": {"work_of_separation_J_per_m2": "The energy to part the interface into two relaxed slabs, with the film still strained.", "shortest_distance_across_A": "The shortest distance between an atom of the substrate and one of the film.", "contact_potential_eV": "The film's work function less the substrate's, on the bare faces that join.", "standard_errors": "Rough allowances for tied endings, a field in a slab, charge in r²SCAN's bands or a semimetal's gap on the k-mesh. They aren't statistical, and leave out the method's own error."}, "search": ["the learned potential PET-MAD, with D3's dispersion, relaxed 48 placings of 3 pairs of endings, and has a work of separation of 2.17 J/m² for this one", "Ni₃Se₂ ends, before relaxing and in one cell of its face, in NiSe, Ni at 1.1 Å, NiSe at 2.1 Å", "B₁₃C₂ ends, before relaxing and in one cell of its face, in B₂C, B₂C at 0.3 Å, B₃ at 0.9 Å, B₃ at 1.3 Å"], "other_endings": ["in the same DFT with B₁₃C₂ ending in B₂C, B₃ at 0.9 Å, B₃ at 1.3 Å, B₃ at 1.6 Å, which ranks 0.10 J/m² behind: contact potential +0.58 eV and work of separation 1.80 J/m², with a bare work function of 5.22 eV for B₁₃C₂ and C–Ni nearest across (its joined cell's furthest atom, of Se, moved 1.17 Å)", "in the same DFT with B₁₃C₂ ending in B₃, B₃ at 0.4 Å, B₃ at 0.7 Å, B₂C at 1.3 Å, which ranks 0.16 J/m² behind: contact potential +0.17 eV and work of separation 1.70 J/m², with a bare work function of 4.81 eV for B₁₃C₂ and B–Ni nearest across (its joined cell's furthest atom, of B, moved 1.11 Å; less sure, for a rearranged bare slab)", "another pair of endings ties with the first, in this ranking or in the potential's alone, so its values could have come first"], "bonding": "shortest distance across 1.98 Å (C–Ni, the film's atom first); contacts within 1.17 times their covalent radii and 0.7 Å of both atoms' shortest: C–Ni 1.9 per nm² at 1.98 Å, C–Se 1.9 per nm² at 2.02 Å, B–Ni 17.1 per nm² at 2.07–2.36 Å, B–Se 7.6 per nm² at 2.18–2.37 Å", "structure": {"cell_A": [[4.142, 4.19, 0.0], [-8.428, 4.19, 0.0], [0.0, 0.0, 35.84]], "symbols": "Se Ni Ni Ni Se Se Ni Ni Ni Se Se Ni Ni Ni Se Se Ni Ni Ni Se Se Ni Ni Ni Se Se Ni Ni Ni Se Se Ni Ni Ni Se Se Ni Ni Ni Se Se Ni Ni Ni Se B B B B B B B B B C B B B B C B B B B B B B B B C B B B B C B B B B B B B B B C B B B B C B B B B B B B B B C B B B B C B B B B B B B B B C B B B B C", "substrate_atoms": 45, "positions_from_the_learned_potential_A": [[-3.29, 5.05, 6.97], [-4.18, 2.94, 7.28], [-1.19, 5.08, 8.11], [-7.45, 4.16, 9.21], [-5.4, 3.0, 9.23], [-3.22, 5.23, 11.26], [-4.28, 3.1, 11.29], [-1.15, 5.18, 12.33], [-7.45, 4.14, 13.36], [-5.32, 3.08, 13.42], [-3.13, 5.34, 15.35], [-4.12, 3.16, 15.47], [-1.1, 5.4, 16.57], [-3.21, 4.64, 17.63], [-5.0, 3.2, 17.72], [-7.48, 5.05, 6.97], [-4.23, 7.13, 7.28], [-5.38, 5.08, 8.11], [0.93, 4.16, 9.21], [-5.44, 7.19, 9.23], [1.02, 1.04, 11.26], [-4.33, 7.29, 11.29], [-5.34, 5.18, 12.33], [0.95, 4.14, 13.36], [3.01, 3.06, 13.4], [-7.5, 5.11, 15.47], [-4.35, 7.26, 15.51], [-5.33, 5.06, 16.36], [-3.0, 6.99, 18.27], [2.65, 2.77, 17.45], [0.9, 5.05, 6.97], [0.01, 2.94, 7.28], [-1.14, 0.89, 8.11], [-3.26, 4.16, 9.21], [-1.21, 3.0, 9.23], [0.97, 5.23, 11.26], [-0.09, 3.1, 11.29], [-1.1, 0.99, 12.33], [-3.22, 4.15, 13.34], [-1.16, 3.06, 13.41], [1.0, 5.21, 15.45], [-0.04, 3.06, 15.47], [-1.21, 0.84, 16.89], [0.76, 4.2, 17.7], [-1.39, 3.21, 17.31], [1.82, 2.35, 28.87], [2.96, 3.51, 28.85], [-3.75, 5.17, 28.51], [-2.01, 3.02, 28.06], [-2.51, 6.54, 27.97], [1.43, 3.87, 28.46], [-5.04, 6.14, 28.36], [-2.25, 4.86, 28.01], [-3.46, 3.61, 28.14], [-0.94, 2.09, 27.58], [0.61, 2.55, 27.64], [2.73, 4.72, 27.64], [-4.42, 7.68, 27.46], [-6.55, 5.4, 27.55], [-6.97, 3.8, 27.51], [-1.39, 5.65, 26.75], [-4.27, 2.74, 26.79], [1.21, 4.12, 26.77], [-5.16, 6.24, 26.56], [-1.25, 2.46, 26.17], [-6.05, 3.12, 26.34], [0.18, 5.28, 26.09], [2.87, 3.78, 26.1], [1.57, 2.42, 26.12], [-4.21, 5.42, 25.54], [-2.64, 5.91, 25.41], [-4.66, 3.85, 25.45], [-3.42, 2.63, 25.22], [-1.4, 4.69, 25.22], [-1.89, 3.16, 25.1], [-0.57, 0.45, 24.69], [0.76, 1.79, 24.69], [-6.22, 3.26, 24.59], [-0.02, 5.4, 24.34], [-4.71, 5.9, 24.27], [-0.96, 2.21, 24.2], [-7.34, 4.38, 23.95], [-4.58, 2.93, 23.89], [-1.72, 5.81, 23.89], [0.91, 4.5, 23.38], [2.47, 4.98, 23.3], [0.45, 2.93, 23.31], [-6.75, 5.89, 23.12], [3.71, 3.76, 23.11], [-5.19, 6.38, 23.01], [-3.85, 3.75, 22.49], [-2.55, 5.06, 22.49], [-1.07, 2.32, 22.42], [-7.47, 4.49, 22.2], [0.43, 4.97, 22.11], [-4.28, 5.46, 22.06], [-2.21, 3.45, 21.79], [0.58, 2.01, 21.78], [-0.74, 0.7, 21.75], [-6.55, 3.57, 21.28], [-5.0, 4.06, 21.15], [-2.87, 6.19, 21.18], [-1.64, 4.99, 20.91], [-3.75, 2.84, 20.93], [-0.06, 5.46, 20.83], [1.32, 2.89, 20.43], [2.58, 4.17, 20.35], [-4.41, 5.6, 20.3], [-2.35, 3.58, 20.04], [-6.94, 3.93, 19.94], [0.85, 4.54, 19.84], [-5.51, 6.74, 19.71], [-2.82, 5.27, 19.59], [-4.01, 4.01, 19.63], [-1.41, 2.61, 19.25], [0.09, 3.06, 19.27], [-1.9, 1.12, 19.03], [3.56, 4.19, 18.9], [1.35, 1.91, 19.0], [-7.54, 4.66, 18.84]], "relaxed_positions_A": [[-3.29, 5.05, 6.97], [-4.18, 2.94, 7.28], [-1.19, 5.08, 8.11], [-7.45, 4.16, 9.21], [-5.4, 3.0, 9.23], [-3.22, 5.23, 11.26], [-4.28, 3.1, 11.29], [-1.15, 5.18, 12.33], [-7.46, 4.14, 13.36], [-5.32, 3.08, 13.42], [-3.13, 5.37, 15.34], [-4.12, 3.19, 15.46], [-1.08, 5.45, 16.59], [-3.18, 4.68, 17.62], [-4.97, 3.25, 17.75], [-7.48, 5.05, 6.97], [-4.23, 7.13, 7.28], [-5.38, 5.08, 8.11], [0.93, 4.16, 9.21], [-5.44, 7.19, 9.23], [1.02, 1.04, 11.26], [-4.33, 7.29, 11.29], [-5.34, 5.18, 12.33], [0.94, 4.15, 13.36], [3.0, 3.06, 13.39], [-7.47, 5.14, 15.46], [-4.36, 7.3, 15.48], [-5.29, 5.1, 16.35], [-2.93, 6.98, 18.29], [2.68, 2.82, 17.43], [0.9, 5.05, 6.97], [0.01, 2.94, 7.28], [-1.14, 0.89, 8.11], [-3.26, 4.16, 9.21], [-1.21, 3.0, 9.23], [0.97, 5.23, 11.26], [-0.09, 3.1, 11.29], [-1.1, 0.99, 12.33], [-3.22, 4.17, 13.34], [-1.15, 3.06, 13.41], [0.99, 5.23, 15.44], [-0.01, 3.09, 15.48], [-1.2, 0.88, 16.83], [0.76, 4.21, 17.7], [-1.41, 3.23, 17.29], [1.84, 2.36, 28.91], [2.98, 3.52, 28.89], [-3.74, 5.18, 28.55], [-1.99, 3.03, 28.1], [-2.49, 6.56, 28.01], [1.45, 3.89, 28.5], [-5.02, 6.15, 28.4], [-2.24, 4.88, 28.05], [-3.44, 3.63, 28.18], [-0.92, 2.11, 27.62], [0.63, 2.56, 27.68], [2.75, 4.74, 27.68], [-4.4, 7.7, 27.5], [-6.53, 5.42, 27.59], [-6.95, 3.81, 27.55], [-1.37, 5.67, 26.79], [-4.26, 2.76, 26.83], [1.23, 4.14, 26.81], [-5.14, 6.26, 26.6], [-1.23, 2.47, 26.21], [-6.03, 3.14, 26.38], [0.2, 5.3, 26.13], [2.89, 3.79, 26.14], [1.59, 2.43, 26.16], [-4.19, 5.44, 25.58], [-2.62, 5.93, 25.45], [-4.64, 3.87, 25.49], [-3.4, 2.65, 25.26], [-1.38, 4.71, 25.26], [-1.87, 3.17, 25.14], [-0.55, 0.47, 24.73], [0.78, 1.81, 24.73], [-6.2, 3.27, 24.63], [0.0, 5.42, 24.38], [-4.69, 5.92, 24.31], [-0.94, 2.22, 24.24], [-7.32, 4.4, 23.99], [-4.57, 2.95, 23.93], [-1.7, 5.82, 23.93], [0.93, 4.51, 23.42], [2.5, 5.01, 23.34], [0.46, 2.93, 23.36], [-6.74, 5.89, 23.16], [3.74, 3.79, 23.14], [-5.17, 6.39, 23.05], [-3.84, 3.77, 22.52], [-2.52, 5.1, 22.53], [-1.07, 2.35, 22.47], [-7.45, 4.51, 22.24], [0.44, 4.99, 22.15], [-4.25, 5.49, 22.1], [-2.19, 3.46, 21.83], [0.57, 2.01, 21.81], [-0.73, 0.71, 21.78], [-6.54, 3.6, 21.27], [-4.98, 4.08, 21.18], [-2.85, 6.22, 21.2], [-1.61, 4.99, 20.96], [-3.72, 2.85, 20.97], [-0.03, 5.47, 20.86], [1.31, 2.89, 20.48], [2.59, 4.18, 20.4], [-4.38, 5.62, 20.33], [-2.32, 3.59, 20.06], [-6.98, 4.02, 19.96], [0.86, 4.55, 19.87], [-5.51, 6.73, 19.77], [-2.79, 5.29, 19.63], [-3.99, 4.02, 19.67], [-1.4, 2.62, 19.22], [0.1, 3.06, 19.3], [-1.91, 1.11, 19.04], [3.54, 4.16, 18.92], [1.38, 1.84, 19.11], [-7.56, 4.64, 18.78]], "largest_force_eV_per_A": 0.055}, "notes_on_the_results": {"warnings": ["The joined cell has rearranged, moving an atom of Ni in Ni₃Se₂ by 1.6 Å, and another search could end elsewhere."]}, "run_times": ["structure search with the learned potential PET-MAD and D3 (120 atoms): 594 s on 16 vCPUs (AMD EPYC).", "r²SCAN+rVV10 relaxation of a slab in our DFT code, 7 runs (45 to 120 atoms): 66 to 550 s each on 16 vCPUs (AMD EPYC, Intel Xeon).", "r²SCAN+rVV10 single point of a slab in our DFT code, 7 runs (45 to 120 atoms): 26 to 200 s each on 16 vCPUs (AMD EPYC, Intel Xeon)."]}